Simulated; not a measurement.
{"title": "Al(CH₃)₃(g) → Al(CH₃)₂* + CH₃*, at two top atoms that face each other across a trough (bare In and bare P) on InP(110)", "sort": "dissociative adsorption", "process": "epitaxy on InP from the vapour, or its doping, pretreatment or contamination", "equation": "Al(CH₃)₃(g) → Al(CH₃)₂* + CH₃*", "surface": "InP(110): unreconstructed, and the face of cleavage rather than the usual one of growth. It is clean. The site is two top atoms that face each other across a trough (In and P), which are bare. In the equation, * marks a group on the surface.", "molecules": ["trimethylaluminium"], "series": [{"series": "dissociative adsorption, as the site changes (reaction: Al(CH₃)₃(g) → Al(CH₃)₂* + CH₃*; crystal: InP; face: (110); cover of the other sites: none)", "what_changes": "the site", "here": "at two top atoms that face each other across a trough (bare In and bare P)"}, {"series": "dissociative adsorption, as the reaction changes (crystal: InP; face: (110); cover of the other sites: none; at two top atoms that face each other across a trough (bare In and bare P))", "what_changes": "the reaction", "here": "Al(CH₃)₃(g) → Al(CH₃)₂* + CH₃*"}, {"series": "dissociative adsorption, as the crystal changes (reaction: Al(CH₃)₃(g) → Al(CH₃)₂* + CH₃*; face: (110); cover of the other sites: none; site: two top atoms that face each other across a trough)", "what_changes": "the crystal", "here": "InP, at two top atoms that face each other across a trough (bare In and bare P)"}], "method": {"slab": "The slab has 5 atomic layers, and was built at the bulk's r²SCAN+rVV10 lattice constants. Its lowest layer is held, as is the underside's ending of H. The top's reconstruction and cover were chosen, and weren't tested against others. For this record DFT relaxed all but the 24 held atoms of the slab's 72 (In₃₀P₃₀H₁₂), in a periodic cell of 12.49 by 11.77 Å at 90° (1.47 nm²) that is 27.5 Å high. Any DFT that went into making the slab beforehand, as for its lattice constants, was done in our DFT code, another plane-wave PAW code.", "dft": "Plane-wave PAW DFT in VASP 6.6.1, with a cutoff of 500 eV, a 2×2 mesh of k-points shifted from Γ by 0.5 and 0.5 of a step, Gaussian smearing of 0.02 eV and a dipole correction. Each gas is one molecule in a box, at the same cutoff. The PAW datasets are VASP's Al, C_GW_new, H_GW, In_d and P_h, whose projectors are applied in real space on slabs. Structures were converged on r²SCAN+rVV10's own forces, to 0.03 eV/Å unless a doubt says otherwise, by our optimiser, in which a learned potential only chooses the next point. Each energy is then a single point from a fresh start, with its total moment held at a whole number. Where a closed shell on a slab had orbitals that polarise easily, or a narrow gap, a start with opposed moments was tried too, and a triplet if that won, if the gap was narrow or, in r²SCAN+rVV10, if one atom had filled and empty levels close together. A molecule with a small gap was tried at other total moments. Other methods began from r²SCAN+rVV10's moments, and on a slab kept an open shell's total. The lowest state is given, and that search can miss a lower one. The values in HSE06-D3(BJ), rev-vdW-DF2 and RPBE are such single points on r²SCAN+rVV10's structures, and not those methods' own minima or saddles. RPBE has no dispersion term, so can put a state that dispersion binds, as it does a large adsorbed molecule, far too high. Short launches in RPBE start each run, seed its spins, and print the charges of r²SCAN+rVV10's orbitals, which they then hold still. Their energies and forces, of which VASP can warn, aren't used.", "search": "Paths were searched with the potential PET-MAD (PET-MAD-S 1.6, learned from r²SCAN without spin), with D3(BJ) added. From 2 choices of reacting atoms it relaxed 98 poses with the bonds half made, tried to climb from 18 of them to saddles, and drove the bonds from 26 other starts, and found 14 paths, repeats included. The choices were of these sorts: Al(CH₃)₂ goes to the In atom and CH₃ to the P atom; Al(CH₃)₂ goes to the P atom and CH₃ to the In atom. 2 of the lowest paths were then tried in DFT. The record gives one that runs downhill from the gas if there is one, and otherwise the lowest, preferring those without side reactions. A lower path, or another reaction altogether, may exist. Any barrier between the gas and the path's start wasn't searched for in DFT."}, "known_errors": ["This sort of step missed our check against measurements. Against 3 measured activation energies of hydrides' and HCl's sticking on Si(001) and Ge(001), with zero-point terms added and the lowest of our mechanisms for each, r²SCAN+rVV10 was off by 0.33 eV on average (98% of their mean size), and too low in each. On the same structures the error was 0.26 eV (77%) in HSE06-D3(BJ), 0.21 eV (62%) in rev-vdW-DF2, 0.19 eV (57%) in RPBE. An apparent activation energy of sticking is only a rough measure of the saddle's energy from the gas. These checks, and any counts of repeated searches, are from calculations in our DFT code, another code. On our DFT code's structures for 81 cases, VASP's barriers and energies differed from that code's by a mean 0.016 eV in r²SCAN+rVV10 (1.4% of their mean size), by 0.009 eV or less in HSE06-D3(BJ) and RPBE (under 1%), and by 0.031 eV in rev-vdW-DF2 (3%). In the 38 quickest of 64 cases that were repeated whole, r²SCAN+rVV10's values differed by a median 0.013 eV (1%). But three of those searches ended with another path or site, and had values up to fourfold, or 1.5 eV, apart.", "In 94 random steps of this kind, a second search with two to four times the tries found a path more than 0.1 eV lower, or one with no barrier, in 6, where barriers averaged 1.0 eV. Six slower ones hadn't ended, and neither search can find a mechanism that wasn't among its routes.", "In our DFT code, a finer k-mesh moved barriers and reaction energies by under 0.01 eV on average (under 1%), and by 0.17 eV at most.", "Energies are electronic ones, extrapolated to no smearing, with no zero-point, thermal or entropy terms and no spin–orbit coupling. They hold for this slab and coverage, and the slab's size wasn't varied for this case."], "reacting_bonds": {"site_and_mechanism": "Al(CH₃)₂ goes to the P atom and CH₃ to the In atom", "bonds_to_form": ["Al73–P10", "C74–In8"], "bonds_to_break": ["Al73–C74"]}, "outcome": "No stable product was found. The atoms were dragged into the product's bonding, and fell out of it when they were let go.", "values": [{"quantity": "barrier", "definition": "No saddle was found, in r²SCAN+rVV10. The other methods didn't test that.", "eV": null}, {"quantity": "adsorption energy", "definition": "The energy of the path's start less that of the reactants apart. It's negative where the gas binds, before it reacts. Only places near the reacting sites were searched.", "eV": {"r²SCAN+rVV10": -1.45, "HSE06-D3(BJ)": -1.57, "rev-vdW-DF2": -1.24, "RPBE": -0.22}, "agreement": "The slab's 3 methods with dispersion agree on the sign, and span 0.33 eV, or 23% of r²SCAN+rVV10's value. RPBE, without dispersion, has the same sign as r²SCAN+rVV10."}], "notes": ["HSE06-D3(BJ)'s exact exchange is on VASP's coarser grid (PRECFOCK = Fast). "], "states": {"about": "All of these are r²SCAN+rVV10's, unless a key names another method. An atom's number is its place in the cell, and a bonded neighbour is any atom within about 1.3 times the sum of the covalent radii, which at a saddle can be a mere contact. Energies count from the surface before the step, with any arriving gas far away. Stiff vibrations are the harmonic ones above 1300 cm⁻¹, of the atoms around the reacting bonds alone. A slab's gap and edges are those of the whole thin slab at its k-points, surface states and underside included, so they aren't the material's own. Those points omit Γ, so they can overstate even the slab's gap, and serve only to compare states. Where a molecule has no bound empty level, its LUMO is a state of its box. The dipole is the whole cell's, and is positive where its positive end is on top. Bader's charges are from VASP's smooth valence density, in basins that critic2 found, and in tests lay up to 0.23 e from those of our DFT code (about 6% of Si's, and 10% of H's). ", "in_order": [{"state": "the surface before the step", "is": "a minimum", "bonded_neighbours_Å": {"In8": "P5 2.51, P4 2.51, P20 2.52", "P10": "In1 2.51, In2 2.51, In22 2.57"}, "bader_charges_e": {"In8": 0.84, "P10": -0.79}, "gap_eV": {"r²SCAN+rVV10": 1.96, "HSE06-D3(BJ)": 2.37}, "band_edges_from_the_vacuum_eV": {"r²SCAN+rVV10": {"highest_filled": -5.61, "lowest_empty": -3.66}, "HSE06-D3(BJ)": {"highest_filled": -5.83, "lowest_empty": -3.46}}, "dipole_e_Å": -0.01}, {"state": "the arriving gas", "is": "a molecule of AlC₃H₉", "lengths_Å": {"Al73–C74": 1.95}, "stiff_vibrations_per_cm": [1437, 1438, 2999, 3067, 3095], "bonded_neighbours_Å": {"Al73": "C82 1.95, C74 1.95, C78 1.95", "C74": "H76 1.09, H77 1.09, H75 1.10, Al73 1.95"}, "bader_charges_e": {"Al73": 2.25, "C74": -0.7}, "homo_lumo_gap_eV": {"r²SCAN+rVV10": 5.74, "HSE06-D3(BJ)": 6.4}}, {"state": "the path's start", "is": "a minimum", "energy_eV": -1.45, "lengths_Å": {"Al73–P10": 2.5, "C74–In8": 2.74, "Al73–C74": 2.02}, "stiff_vibrations_per_cm": [1378, 1437, 2962, 3087, 3132], "bonded_neighbours_Å": {"In8": "H77 2.22, P5 2.52, P4 2.53, P20 2.56, C74 2.74", "P10": "Al73 2.50, In2 2.53, In1 2.53, In22 2.60", "Al73": "C82 1.96, C78 2.01, C74 2.02, P10 2.50", "C74": "H75 1.09, H76 1.09, H77 1.10, Al73 2.02, In8 2.74"}, "bader_charges_e": {"In8": 0.93, "P10": -1.1, "Al73": 2.25, "C74": -0.7, "sum over the atoms from the gas": 0.08}, "gap_eV": {"r²SCAN+rVV10": 2.0, "HSE06-D3(BJ)": 2.43}, "dipole_e_Å": -0.03, "other_bonds_since_the_reactants": "In8–H77 formed"}, {"state": "the path's end", "is": "no minimum, but the point to which the atoms were dragged", "energy_eV": -1.19, "lengths_Å": {"Al73–P10": 2.38, "C74–In8": 2.22, "Al73–C74": 2.67}}]}, "structures": {"about": "Positions in Å of the reacting groups and the atoms that hold them, with the vacuum along +z. The slab is periodic in its plane, so two bonded atoms may be printed a cell apart. The minima and saddles are r²SCAN+rVV10's.", "the path's start": "In1 -0.11 11.35 15.31; In2 4.24 11.33 15.33; P4 2.08 4.11 15.98; P5 6.25 4.15 16.02; In8 4.17 5.48 15.52; P10 2.06 10.16 15.83; P20 4.17 7.24 13.66; In22 2.09 8.70 13.68; Al73 2.03 8.68 17.85; C74 3.53 7.41 17.35; H75 4.51 7.87 17.17; H76 3.57 6.57 18.05; H77 3.02 7.15 16.42; C78 0.40 7.53 17.61; H79 0.70 6.50 17.82; H80 -0.49 7.75 18.21; H81 0.09 7.65 16.55; C82 2.20 9.85 19.41; H83 1.36 10.56 19.48; H84 2.20 9.28 20.34; H85 3.12 10.44 19.39"}, "run_times": ["relaxations with the learned potential PET-MAD and D3(BJ) (72 atoms): 23 s on 8 vCPUs (AMD EPYC).", "search for the step's paths with the learned potential PET-MAD and D3(BJ) (85 atoms): 3,582 s on 16 vCPUs (AMD EPYC).", "r²SCAN+rVV10 relaxation in VASP, with the learned potential PET-MAD choosing the steps, 4 runs (72 to 85 atoms): 824 to 2,778 s each on 32 vCPUs (AMD EPYC).", "r²SCAN+rVV10 single point in VASP, after a rough start in RPBE, 6 runs (72 to 85 atoms): 561 to 673 s each on 32 vCPUs (AMD EPYC, Intel Xeon).", "r²SCAN+rVV10 relaxation of a molecule in VASP, with the learned potential PET-MAD choosing the steps (13 atoms): 961 s on 8 vCPUs (Intel Xeon).", "r²SCAN+rVV10 single point of a molecule in VASP, after a rough start in RPBE (13 atoms): 158 s on 8 vCPUs (AMD EPYC).", "r²SCAN+rVV10 search for saddles and their ends in VASP, with the learned potential PET-MAD choosing the steps (85 atoms): 32,090 s on 32 vCPUs (AMD EPYC).", "rev-vdW-DF2 single point of a molecule in VASP, after a rough start in RPBE (13 atoms): 60 s on 8 vCPUs (Intel Xeon).", "RPBE single point of a molecule in VASP, after a rough start in RPBE (13 atoms): 38 s on 8 vCPUs (AMD EPYC).", "HSE06-D3(BJ) single point of a molecule in VASP, after a rough start in RPBE (13 atoms): 53 s on 8 vCPUs (Intel Xeon).", "rev-vdW-DF2 single point in VASP, after a rough start in RPBE, 2 runs (72 to 85 atoms): 405 to 693 s each on 32 vCPUs (AMD EPYC).", "RPBE single point in VASP, after a rough start in RPBE, 2 runs (72 to 85 atoms): 230 to 249 s each on 32 vCPUs (AMD EPYC).", "HSE06-D3(BJ) single point in VASP, after a rough start in RPBE, 2 runs (72 to 85 atoms): 2,267 to 9,041 s each on 32 vCPUs (AMD EPYC).", "r²SCAN+rVV10 force constants by finite differences in VASP (13 atoms): 2,917 s on 8 vCPUs (AMD EPYC).", "r²SCAN+rVV10 force constants by finite differences in VASP, 2 runs (72 to 85 atoms): 9,875 to 17,036 s each on 32 vCPUs (AMD EPYC).", "search for the lowest product with the learned potential PET-MAD and D3(BJ) (85 atoms): 293 s on 16 vCPUs (AMD EPYC)."]}